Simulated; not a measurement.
{"formula": "NbNiRu", "space_group": "Amm2", "property": "relaxed structure and formation energy", "method": {"name": "r²SCAN", "program": "dft", "known_error": "On alloys and other crystals with few anions or none in our tests, it missed measured formation enthalpies by 0.05 eV per atom and volumes by 1.5% on average. Its competing phases and elements may have used any of our builds. Put on one zero, their energies agreed within 0.13 meV per atom in nine of ten, but about one magnetic run in fifty ended in another state."}, "notes": ["A learned potential took the relaxation's first steps, and DFT finished it. No distortion of lower symmetry was looked for, except any that an order of spins or orbitals brings, so the crystal may be unstable against one.", "The hull is built from a list of measured and predicted phases of these elements, in the same method. Most of those were relaxed by a learned potential and then loosely by DFT, which in a few left the potential's cell as it was.", "In our tests the cohesive energies of 22 transition metals missed by 0.4 eV per atom on average, and a compound carries its elements' errors in proportion.", "The states at the Fermi level are averaged over about 0.1 eV.", "A label such as Nb1 counts that element's sites, in the structure's order.", "The formation energy is relative to bcc Nb, ferromagnetic fcc Ni and hcp Ru.", "Our list of phases has no other structure of this formula, so none was compared."], "values": {"formation_energy_eV_per_atom": -0.238, "energy_above_hull_meV_per_atom": 51, "cohesive_energy_eV_per_atom": 6.03, "band_gap_eV": 0.0, "states_at_fermi_level_per_eV_per_atom": 0.6, "unenhanced_sommerfeld_coefficient_mJ_per_K2_per_mol_of_atoms": 1.42, "density_g_per_cm3": 10.05, "volume_Å3_per_atom": 13.92, "magnetic_order": "none", "dimensions_of_bonding": 3, "is_polar": true, "nearest_neighbours_Å": {"Nb–Ru": 2.55, "Nb–Ni": 2.61, "Ni–Ni": 2.62}, "neighbours": {"Nb1": "4 Ru (2 at 2.55 and 2 at 2.78 Å), 6 Ni (2 at 2.61 and 4 at 2.67 Å) and 2 Nb at 2.99 Å [cuboctahedron]", "Nb2": "6 Ru (2 at 2.58 and 4 at 2.68 Å), 4 Ni (2 at 2.70 and 2 at 2.80 Å) and 2 Nb at 2.99 Å [cuboctahedron]", "Ni1": "4 Nb (2 at 2.61 and 2 at 2.70 Å), 2 Ni at 2.62 Å and 6 Ru (4 at 2.67 and 2 at 2.73 Å) [cuboctahedron]", "Ni2": "2 Ni at 2.62 Å, 6 Nb (4 at 2.67 and 2 at 2.80 Å) and 4 Ru (2 at 2.74 and 2 at 2.77 Å) [cuboctahedron]", "Ru1": "4 Nb (2 at 2.55 and 2 at 2.58 Å), 6 Ni (4 at 2.67 and 2 at 2.74 Å) and 2 Ru at 2.78 Å [cuboctahedron]", "Ru2": "6 Nb (4 at 2.68 and 2 at 2.78 Å), 4 Ni (2 at 2.73 and 2 at 2.77 Å) and 2 Ru at 2.78 Å [cuboctahedron]"}, "lowest_mixture_of_other_formulas": [{"formula": "NbNi3", "space_group": "Pmmn", "share_of_atoms": 0.444, "formation_energy_eV_per_atom": -0.281, "structure_is_from": "the Materials Project"}, {"formula": "Nb3Ru5", "space_group": "Pbam", "share_of_atoms": 0.444, "formation_energy_eV_per_atom": -0.292, "structure_is_from": "our own calculations"}, {"formula": "NbRu", "space_group": "Immm", "share_of_atoms": 0.111, "formation_energy_eV_per_atom": -0.309, "structure_is_by_analogy": true}], "energy_above_that_mixture_meV_per_atom": 51}, "structure": {"cell": {"a": 3.648, "b": 3.902, "c": 11.734}, "sites": [["Nb", "2a", 0, 0, 0], ["Nb", "2a", 0, 0, 0.3072], ["Ni", "2a", 0, 0, 0.6481], ["Ni", "2b", 0.5, 0, 0.4883], ["Ru", "2b", 0.5, 0, 0.1518], ["Ru", "2b", 0.5, 0, 0.8208]], "relaxed_in": "r²SCAN", "before_relaxation": {"source": "a calculated one from the Alexandria database", "space_group": "Amm2", "cell": {"a": 3.704, "b": 3.934, "c": 11.817}, "sites": [["Nb", "2a", 0, 0, 0], ["Nb", "2a", 0, 0, 0.3088], ["Ni", "2a", 0, 0, 0.65], ["Ni", "2b", 0.5, 0, 0.4892], ["Ru", "2b", 0.5, 0, 0.1528], ["Ru", "2b", 0.5, 0, 0.8215]]}}, "notes_on_the_results": {"notes": ["No lower state came from starting with parallel or opposed spins."]}, "run_times": {"relaxation_and_ground_state": ["The learned potential PET-OMat, first guess at the structure, which DFT may not use (6 atoms): 7 s on 4 vCPUs (AMD EPYC).", "r²SCAN single point, 10 runs: from 7 s (6 atoms, 378 k-points, light settings) to 49 s (6 atoms, 972 k-points) on 4 vCPUs (Intel Xeon), summing to 4.8 min.", "r²SCAN single point, 3 runs (12 atoms, spin-polarised, light settings): from 19 s (240 k-points) to 30 s (200 k-points) on 16 vCPUs (Intel Xeon), summing to 78 s.", "r²SCAN relaxation (6 atoms, 448 k-points, 5 steps): 56 s on 4 vCPUs (Intel Xeon).", "r²SCAN relaxation (6 atoms, 972 k-points, 4 steps): 16 s on 16 vCPUs (Intel Xeon).", "r²SCAN single point with band energies (6 atoms, 540 k-points, bands at 375 k-points): 53 s on 4 vCPUs (Intel Xeon).", "Together these used 52 vCPU-minutes."]}}